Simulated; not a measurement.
{"formula": "Hf5Sn3S", "space_group": "P6_3/mcm", "property": "relaxed structure and formation energy", "method": {"name": "r²SCAN", "program": "dft", "known_error": "On alloys and other crystals with few anions or none in our tests, it missed measured formation enthalpies by 0.05 eV per atom and volumes by 1.5% on average. Its competing phases and elements may have used any of our builds. Put on one zero, their energies agreed within 0.13 meV per atom in nine of ten, but about one magnetic run in fifty ended in another state."}, "notes": ["A learned potential took the relaxation's first steps, and DFT finished it. No distortion of lower symmetry was looked for, except any that an order of spins or orbitals brings, so the crystal may be unstable against one.", "The values with spin–orbit coupling rest on a further run, with no atom moved. All the others leave it out.", "The hull is built from a list of measured and predicted phases of these elements, in the same method. Most of those were relaxed by a learned potential and then loosely by DFT, which in a few left the potential's cell as it was.", "In our tests the cohesive energies of 22 transition metals missed by 0.4 eV per atom on average, and a compound carries its elements' errors in proportion.", "The states at the Fermi level are averaged over about 0.1 eV.", "A label such as Hf1 counts that element's sites, in the structure's order.", "The formation energy is relative to hcp Hf, grey Sn and orthorhombic S₈.", "Our list of phases has no other structure of this formula, so none was compared."], "structure": {"cell": {"a": 8.451, "c": 5.908}, "sites": [["Hf", "4d", "1/3", "2/3", 0], ["Hf", "6g", 0.2551, 0, 0.25], ["Sn", "6g", 0.6017, 0, 0.25], ["S", "2b", 0, 0, 0]], "relaxed_in": "r²SCAN", "before_relaxation": {"source": "a guess, made by putting other elements into another crystal's structure, and relaxing or resizing it with learned potentials", "space_group": "P6_3/mcm", "cell": {"a": 8.434, "c": 5.893}, "sites": [["Hf", "4d", "1/3", "2/3", 0], ["Hf", "6g", 0.2538, 0, 0.25], ["Sn", "6g", 0.6033, 0, 0.25], ["S", "2b", 0, 0, 0]]}}, "values": {"formation_energy_eV_per_atom": -0.764, "energy_above_hull_meV_per_atom": 0, "cohesive_energy_eV_per_atom": 5.71, "band_gap_eV": 0.0, "states_at_fermi_level_per_eV_per_atom": 0.38, "unenhanced_sommerfeld_coefficient_mJ_per_K2_per_mol_of_atoms": 0.89, "density_g_per_cm3": 11.64, "volume_Å3_per_atom": 20.3, "magnetic_order": "none", "formation_energy_with_spin_orbit_eV_per_atom": -0.768, "band_gap_with_spin_orbit_eV": 0.0, "states_at_fermi_level_with_spin_orbit_per_eV_per_atom": 0.32, "dimensions_of_bonding": 3, "is_polar": false, "nearest_neighbours_Å": {"Hf–S": 2.61, "Hf–Sn": 2.93, "Hf–Hf": 2.95}, "neighbours": {"Hf1": "8 Hf (2 at 2.95 and 6 at 3.52 Å) and 6 Sn at 2.98 Å", "Hf2": "2 S at 2.61 Å (69° apart), 5 Sn (1 at 2.93, 2 at 2.95 and 2 at 3.19 Å) and 10 Hf (4 at 3.52, 4 at 3.66 and 2 at 3.73 Å)", "Sn": "9 Hf at 2.93 to 3.19 Å and 2 Sn at 3.42 Å", "S": "6 Hf at 2.61 Å [SHf₆ octahedron]"}, "lowest_mixture_of_other_formulas": [{"formula": "Hf5Sn4", "space_group": "P6_3/mcm", "share_of_atoms": 0.6, "formation_energy_eV_per_atom": -0.436, "structure_is_from": "the Materials Project"}, {"formula": "HfS", "space_group": "P-6m2", "share_of_atoms": 0.222, "formation_energy_eV_per_atom": -1.689, "structure_is_from": "the Materials Project"}, {"formula": "Hf5Sn3", "space_group": "P6_3/mcm", "share_of_atoms": 0.178, "formation_energy_eV_per_atom": -0.433, "structure_is_from": "the Materials Project"}], "energy_above_that_mixture_meV_per_atom": -50}, "notes_on_the_results": {"notes": ["The relaxed crystal is itself among the listed phases, one built by analogy with a form of Zr₅Sn₃S.", "No lower state came from starting with parallel spins."]}, "run_times": {"relaxation_and_ground_state": ["The learned potential PET-MAD, first guess at the structure, which DFT may not use (18 atoms): 11 s on 4 vCPUs (AMD EPYC).", "r²SCAN single point, 2 runs (18 atoms): 23 s (150 k-points, light settings) and 42 s (36 k-points, spin-polarised) on 4 vCPUs (Intel Xeon).", "r²SCAN single point, 3 runs (18 atoms): from 18 s (324 k-points) to 24 s (150 k-points, spin-polarised, light settings) on 16 vCPUs (Intel Xeon), summing to 62 s.", "r²SCAN relaxation (18 atoms, 175 k-points, 5 steps): 35 s on 16 vCPUs (Intel Xeon).", "r²SCAN single point with band energies (18 atoms, 175 k-points, bands at 78 k-points): 20 s on 16 vCPUs (Intel Xeon).", "r²SCAN single point with density of states (18 atoms, 80 k-points, 640-point k-mesh for the density of states): 17 s on 16 vCPUs (Intel Xeon).", "r²SCAN+SOC single point with density of states (18 atoms, 80 k-points, 640-point k-mesh for the density of states): 94 s on 16 vCPUs (Intel Xeon).", "Together these used 66 vCPU-minutes."]}}